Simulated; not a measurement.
{"formula": "La2ZnGe3", "space_group": "Fmmm", "property": "Bader charges", "method": {"name": "r²SCAN, with Bader's analysis of the density", "program": "our DFT code", "known_error": "In our tests on over 100 crystals, our DFT code's and VASP's mean charges of an element differed by 0.01 e in the median, and by about 0.3 e at most, in perchlorates, where our DFT code's match a calculation with all the electrons."}, "notes": ["A Bader charge is not an oxidation state: in a salt it's usually smaller, and in an alloy it also counts how the atoms share the space.", "Our own script averages the atoms' charges, and gives any maximum of the density on a bond between two like atoms of a non-metal or metalloid to those atoms.", "Electrons between the atoms, as in an electride, count as an atom's unless the density has a maximum there."], "structure": {"cell": {"a": 8.792, "b": 8.568, "c": 14.747}, "sites": [["La", "8f", 0.25, 0.25, 0.25], ["La", "8g", 0.243, 0, 0], ["Zn", "8i", 0, 0, 0.3337], ["Ge", "8i", 0, 0, 0.1693], ["Ge", "16m", 0, 0.2424, 0.4156]], "relaxed_in": "r²SCAN", "starting_structure": "a calculated one, made by putting other elements into a structure from the Materials Project or the Crystallography Open Database and relaxing it with the learned potential PET-OMat"}, "values": {"mean_charges_e": {"La": 1.42, "Zn": -0.29, "Ge": -0.85}, "mean_basin_volumes_Å3": {"La": 23.7, "Zn": 18.6, "Ge": 24.3}}, "ground_state": {"method": "r²SCAN", "program": "our DFT code", "energy_above_hull_meV_per_atom": 20, "magnetic_order": "none"}, "run_times": {"this_property": ["Our DFT code, r²SCAN single point with Bader charges (12 atoms, 360 k-points): 19 s on 16 vCPUs (Intel Xeon)."]}}